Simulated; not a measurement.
{"formula": "Ba2Ga3Si", "space_group": "Fmmm", "property": "electric field gradients and quadrupole couplings", "method": {"name": "r²SCAN", "program": "dft", "known_error": "In our tests on 74 crystals, 83 quadrupole couplings of various elements lay typically 10% from the measured ones, and within 25% four times in five, though small ones can be far off."}, "notes": ["The gradients are for atoms at rest. Vzz is the tensor's principal value of largest size. A coupling is the size of eQVzz/h, for the isotope's tabulated quadrupole moment Q (Stone, IAEA, INDC(NDS)-0833, 2021). A site's number counts its element's sites in the structure's order."], "caution": "Some of these results are doubtful; see the notes after them.", "values": {"sites": {"Ba1": {"Vzz_1e21_V_per_m2": -3.26, "asymmetry": 0.1, "isotope": "137Ba", "quadrupole_coupling_size_MHz": 18.6, "highest_NQR_line_MHz": 9.33}, "Ba2": {"Vzz_1e21_V_per_m2": -2.19, "asymmetry": 0.09, "isotope": "137Ba", "quadrupole_coupling_size_MHz": 12.5, "highest_NQR_line_MHz": 6.27}, "Ga1": {"Vzz_1e21_V_per_m2": 3.33, "asymmetry": 0.57, "Vzz_axis": "along b", "isotope": "69Ga", "quadrupole_coupling_size_MHz": 13.8, "highest_NQR_line_MHz": 7.25}, "Ga2": {"Vzz_1e21_V_per_m2": 2.92, "asymmetry": 0.88, "Vzz_axis": "along b", "isotope": "69Ga", "quadrupole_coupling_size_MHz": 12.1, "highest_NQR_line_MHz": 6.79}, "Si": {"Vzz_1e21_V_per_m2": -1.13, "asymmetry": 0.27}}}, "structure": {"cell": {"a": 8.672, "b": 10.271, "c": 15.012}, "sites": [["Ba", "8f", 0.25, 0.25, 0.25], ["Ba", "8h", 0, 0.2436, 0], ["Ga", "8i", 0, 0, 0.3325], ["Ga", "16n", 0.2496, 0, 0.084], ["Si", "8i", 0, 0, 0.1673]], "relaxed_in": "r²SCAN", "starting_structure": "a calculated one from the Open Quantum Materials Database"}, "ground_state": {"method": "r²SCAN", "program": "dft", "energy_above_hull_meV_per_atom": 0, "magnetic_order": "none"}, "notes_on_the_results": {"notes": ["By Löwdin's projections, Ga1's p orbital along the axis of Vzz holds 0.79 electrons, and the two across it 0.74 each on average; Ga2's p orbital along the axis of Vzz holds 0.79 electrons, and the two across it 0.74 each on average. These counts move charge from anions to cations, so they compare only between sites with like neighbours, and to about 0.03 electron. In our tests an imbalance of under 0.2 electron followed the gradient poorly.", "At Ba1, Ba2 and Si, a coarser mesh of k-points may change the gradient by up to a quarter, or by 0.04 × 10²¹ V/m² where it is small.", "Where the asymmetry is near 1, Vzz's sign and axis say little."]}, "run_times": {"this_property": ["r²SCAN single point with electric field gradients, 2 runs (12 atoms): 9 s (288 k-points) and 15 s (600 k-points) on 16 vCPUs (AMD EPYC).", "r²SCAN single point (12 atoms, 288 k-points): 15 s on 16 vCPUs (AMD EPYC).", "Together these used 10 vCPU-minutes."]}}